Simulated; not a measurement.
{"formula": "MgTa2O6", "space_group": "Pmn2_1", "property": "spin–orbit splittings at the band edges", "method": {"name": "r²SCAN with spin–orbit coupling", "program": "dft", "known_error": "In our tests on 11 semiconductors with no atom heavier than tellurium, r²SCAN's split-off energies were typically 5% under the measured ones (in Carrier and Wei, arXiv:cond-mat/0403409), while its gaps are usually too narrow, and its spin splittings have had only one test against measurement (Sakano et al., arXiv:1205.3005)."}, "notes": ["The bands, and so the gap, were made self-consistent with spin–orbit coupling, with no atom moved.", "Coordinates of k are in the reciprocal axes of the conventional cell.", "The remaining notes are on the crystal's structure and ground state.", "In a wide-gap oxide of Ti, V, Nb, Ta, Mo or W, the gap in r²SCAN is typically 0 to 15% below the measured edge of absorption, by our tests."], "structure": {"cell": {"a": 7.501, "b": 5.493, "c": 5.149}, "sites": [["Mg", "2a", 0, 0.1768, 0], ["Ta", "4b", 0.2475, 0.7387, 0.0233], ["O", "2a", 0, 0.2713, 0.3865], ["O", "2a", 0, 0.7882, 0.1299], ["O", "4b", 0.1827, 0.4356, 0.8545], ["O", "4b", 0.1919, 0.9777, 0.7609]], "relaxed_in": "r²SCAN", "starting_structure": "a calculated one from the Alexandria database"}, "values": {"r²SCAN_gap_without_the_coupling_eV": 3.63, "r²SCAN_gap_with_the_coupling_eV": 3.57, "valence_top_at": "near k = (0.33, 0, 0)", "conduction_bottom_at": "near k = (0, 0.04, 0)", "valence_spin_splitting_meV": 6, "conduction_spin_splitting_meV": 28, "conduction_spin_splitting_coefficient_α_eV_Å": 0.3}, "measured": ["Measured on MgTa2O6 (P42/mnm): band gap 4.28 eV (absorption edge in optical transmission).", "Measured on MgTa2O6 (P42/mnm): optical gap 4.28 eV (at an unstated temperature, from the absorption edge in transmission, on a single crystal)."], "ground_state": {"method": "r²SCAN", "program": "dft", "energy_above_hull_meV_per_atom": 77, "magnetic_order": "none"}, "notes_on_the_results": {"notes": ["Without the coupling, neither edge is a threefold level that lies clear of the other bands, so no split-off energy is given.", "Spins at the valence edge: the band's two branches lie 5.7 meV apart. The edge lies 0.140 Å⁻¹ from the zone-boundary point k = (0.5, 0, 0), where time reversal makes them meet, and 36 meV higher than the band there. That is more than the splitting, so the edge has been moved by something else, and no linear coefficient describes it.", "Spins at the conduction edge: the band's two branches lie 28 meV apart. The edge lies 0.048 Å⁻¹ from Γ, where time reversal makes them meet, and 4.5 meV lower than the band there. Near Γ they part by 2αk, with a linear coefficient α of 0.30 eV Å along [0 1 0], 0.16 along [1 0 0], and next to nothing at right angles to both. The spins turn the opposite way to k as k goes round the point, in Dresselhaus's pattern. Their component along any one axis makes up at most 83% of their squared length, with each direction of k weighted by its splitting squared. But the spin–orbit field that splits the branches keeps less to one axis than the spins do, since they follow it more fully along some axes than along others. The field's share, which is the largest α² over the sum of α² along α's three principal axes, is 78%, and counts as the overall share. Rashba's pattern makes up 13% of the spins' squared length, with the same weights.", "The remaining notes are on the crystal's structure and ground state.", "The crystal lies 77 meV per atom above another structure of this formula, one built by analogy with a form of CdTa₂O₆, in space group Pbcn.", "Another structure of this formula, a measured one (COD 2002433) in space group P4_2/mnm, lies 71 meV per atom below the crystal."]}, "run_times": {"this_property": ["r²SCAN+SOC single point with band energies (18 atoms, 54 k-points, with a search for the band edges over many further k-points): 58 s on 16 vCPUs (AMD EPYC)."]}}